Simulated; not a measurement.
{"fragment": "H", "formula": "H", "covered_by": "Al*, 24 in the cell, or 17.1 a nm²", "face": "Al₃Ti(110)", "about": "Part of a network of reactions for the thermal atomic layer deposition of Al3Ti on itself. The slab was cut from the crystal at rev-vdW-DF2's lattice (a = 3.833, c = 8.610 Å), and is 8.1 Å thick, with its lowest 57% of atoms held and Al outermost. In rev-vdW-DF2 it had the lowest surface energy of 23 endings of 9 low-index faces that aren't polar, each in its smallest cell, at chemical potentials midway between those of the film's equilibria with its two neighbouring solids. In rev-vdW-DF2's tests of this slab with Cl, CO and an adatom, a finer k-mesh than the energies' moved an energy of adsorption by up to 0.03 eV (1.9%), a wider cell (where the site was the same) by 0.007 eV (0.5%), and more held layers by 0.07 eV (4.5%), where the percentages are of those energies' mean size.", "method": "Plane-wave PAW DFT in our DFT code. rev-vdW-DF2 made the structures and vibrations, from starts that learned potentials proposed, and r²SCAN+rVV10, optB88-vdW and RPBE are single points on those structures. optB88-vdW is close kin to rev-vdW-DF2, so their agreement shows little. RPBE has no dispersion, so it binds large fragments too weakly, to the slab and to each other. A star marks what is adsorbed. Energies are electronic, with no zero-point energy unless they say so. PET-MAD ran with D3 dispersion. The slab is Al66Ti18, with its lowest 48 atoms held, in a cell of 1.40 nm² by 25 Å, with a dipole correction. Its k-mesh is 2×2 shifted for structures and 3×3 shifted for energies, which are extrapolated from a Gaussian smearing of 0.2 eV. Each energy had a search for lower electronic states. rev-vdW-DF2's also tested for a magnet, and the other methods have spin only where it found one. In a bond or a structure the slab's atoms are marked (s) and the layer's (l), and z is from the slab's highest atom under the layer alone. Atoms count as bonded within 1.22 times the sum of their covalent radii plus 0.1 Å, and hollows of different stacking aren't told apart. Wavenumbers are with the slab held still, so by the reduced mass the stretch of a bond to one of its atoms is too low, by up to about half where that atom is much the lighter. The layer is held still too, so the stretch of a heavy atom's bond to one of its light atoms can be several times too low. The layer serves as the surface. Its atoms stay near their places in the lowest arrangement found in which all touch the slab, and none of the slab's moves by over about 1.8 Å. Each energy is taken against that layer alone. Whatever the equation names is added to the whole layer. Whether such a layer would form, or last at a process's temperature, isn't tested here.", "the_layer_alone_in_rev-vdW-DF2": {"copies_by_their_bonds": {"Al to 1 Al": 12, "Al to 5 Al": 6, "Al to 4 Al and 1 Ti": 6}, "contacts_of_bonding_length_between_copies": {"Al–Al": 72}}, "known_errors": ["Against 9 binding energies of H, O and small molecules on Ru, Rh and Ir, derived from measurements, the mean absolute error was 0.33 eV (29% of the mean size) in rev-vdW-DF2, 0.49 (43%) in r²SCAN+rVV10, 0.33 (29%) in optB88-vdW and 0.29 (25%) in RPBE. In rev-vdW-DF2, all of them were too strong. RPBE's error is mostly that of NH₃ and two alkanes, which it binds too weakly or not at all. In rev-vdW-DF2, 7 differences between them of over 0.2 eV (0.61 on average) were 25% off, and 100% had the right sign. So rev-vdW-DF2 missed our pass mark (0.2 eV and 25%, with differences under 50% off and 85% right in sign). Trends between faces are barely tested. No measured case had a halogen, a precursor or a large ligand, or was on Mo or a compound.", "That check is of clean faces. Among spectators only two values were checked, water's binding among O on Ru and CO's barrier to burning among O on Rh (with 0.44 of a layer, against the measured 0.5), and the mean absolute error was 0.18 eV (20% of the mean size) in rev-vdW-DF2, 0.33 (37%) in r²SCAN+rVV10, 0.18 (21%) in optB88-vdW and 0.27 (30%) in RPBE. These are too few for a pass.", "A lower arrangement may exist. A fragment that is no step's reactant has seldom had such a start.", "Of 161 random states and tops on covered faces, a search twice as long from another seed found one lower by over 0.1 eV for 29 (18%), by 1.12 eV at most, and only a higher one for 25. It found one for 1 of the 2 that had none.", "In 14 random cases with no spin in the narrower cells, VASP's r²SCAN+rVV10 gave the saddles' heights over their two ends within 0.008 eV of this program's on average (1.0% of their mean size), and 0.04 eV at worst."], "search": "The learned potential PET-MAD relaxed 32 starts. Another learned potential relaxed the lowest again, with more starts. DFT relaxed 2 of the proposed structures.", "reaction": "0.5 H2(g) → H*", "its_energy_eV": {"covered": {"rev-vdW-DF2": 0.05, "r²SCAN+rVV10": -0.02, "optB88-vdW": 0.05, "RPBE": 0.16, "range": "0.18 eV, of values near zero (0.07 eV without RPBE)", "signs": "too near zero to tell"}, "clean": {"rev-vdW-DF2": -0.15, "r²SCAN+rVV10": -0.18, "optB88-vdW": -0.14, "RPBE": 0.01}}, "rise_from_the_clean_face_eV": {"rev-vdW-DF2": 0.2, "r²SCAN+rVV10": 0.16, "optB88-vdW": 0.19, "RPBE": 0.15, "range": "0.05 eV, 29% of their mean size (0.04 eV without RPBE)", "signs": "agree"}, "in_rev-vdW-DF2": {"bonded": "H to 2 Al", "bonded_on_the_clean_face": "H to 2 Al and 1 Ti", "bonds_to_the_slab_Å": {"H1–Al(l)": [1.8, 1.8]}, "bader_charge_e": -0.83, "work_function_eV": {"the_layer_alone": 4.32, "with_it": 4.27}, "wavenumbers_cm-1": "421 933 1048", "structure_Å": "H1 0.00 0.00 3.78; Al(l) -1.44 -0.25 2.73; Al(l) 1.43 -0.26 2.73"}, "run_times": ["a search for a fragment's layers with the learned potential PET-MAD (114 atoms): 1,811 s on 16 vCPUs (AMD EPYC).", "anneals by molecular dynamics, and relaxations with a learned potential, and not DFT (108 atoms): 63 s on one shared H100.", "relaxations with a learned potential, and not DFT, 2 runs (108 to 109 atoms): 2 to 3 s each on one shared H100.", "rev-vdW-DF2 relaxation of a slab in our DFT code, 5 runs (108 to 109 atoms): 49 to 128 s each on 16 vCPUs (AMD EPYC).", "rev-vdW-DF2 single point on a slab in our DFT code, with a search for lower electronic states, 3 runs (108 to 109 atoms): 47 to 241 s each on 16 vCPUs (AMD EPYC, Intel Xeon).", "a search for a fragment's poses with the learned potential PET-MAD (109 atoms): 77 s on 16 vCPUs (AMD EPYC).", "r²SCAN+rVV10 single point on a slab in our DFT code, with a search for lower electronic states, 2 runs (108 to 109 atoms): 123 to 149 s each on 16 vCPUs (AMD EPYC).", "optB88-vdW single point on a slab in our DFT code, with a search for lower electronic states, 2 runs (108 to 109 atoms): 51 to 55 s each on 16 vCPUs (AMD EPYC).", "RPBE single point on a slab in our DFT code, with a search for lower electronic states, 2 runs (108 to 109 atoms): 31 to 41 s each on 16 vCPUs (AMD EPYC).", "rev-vdW-DF2 force constants of an adsorbate by finite differences in our DFT code (109 atoms): 104 s on 16 vCPUs (Intel Xeon)."]}